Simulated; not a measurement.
{"formula": "Nd2Be2SiO7", "space_group": "P-42_1m", "property": "elastic stiffness", "method": {"name": "r²SCAN, from the stresses under strains of about 1% with the atoms relaxed, at 0 K", "program": "our DFT code", "known_error": "In our tests of r²SCAN on semiconductors and insulators without moments, the bulk modulus was typically 6% from the measured one (167 crystals), and the shear modulus 4%, mostly too high (57)."}, "notes": ["The constants are the independent ones, in Voigt's notation, with x along a and y in the plane of a and b.", "The first three moduli are a polycrystal's, as Hill's means of Reuss's and Voigt's bounds, and they give the sound speeds and the Debye temperature. The hydrostatic bulk modulus is a single crystal's, in the limit of zero pressure. The minimum conductivity is Cahill's estimate of what vibrations alone would carry in the same solid fully disordered, at high temperature, and isn't the crystal's.", "An elastically stable crystal can still have unstable vibrations.", "With 4f held in the core, any softening from those electrons' order or their response to a strain is left out. In our tests on 19 such crystals of trivalent lanthanides, eight of them elements, the bulk modulus was typically 4% from the measured one.", "The remaining notes are on the crystal's structure and ground state.", "Nd is calculated as trivalent, with its 4f electrons held in the core, so their moment and levels are left out. Its PAW file is pslibrary's, regenerated with an added f projector that was set by agreement with VASP.", "The gap in r²SCAN is usually too narrow, but the 4f levels that are left out, above all Pr's and Tb's, can really lie inside a wide gap, and make the real one narrower still."], "values": {"bulk_modulus_GPa": 166, "shear_modulus_GPa": 90.0, "young_modulus_GPa": 229, "poisson_ratio": 0.27, "elastically_stable": true, "elastic_constants_GPa": {"C11": 301, "C12": 117, "C13": 99.8, "C33": 267, "C44": 84.5, "C66": 97.9}, "density_g_per_cm3": 5.45, "hydrostatic_bulk_modulus_GPa": 166, "bulk_modulus_bounds_GPa": [166, 167], "shear_modulus_bounds_GPa": [89.8, 90.2], "universal_anisotropy_index": 0.03, "bulk_over_shear_modulus": 1.85, "young_moduli_along_x_y_z_GPa": [239, 239, 220], "linear_compressibilities_along_x_y_z_per_TPa": [1.82, 1.82, 2.38], "longitudinal_sound_speed_km_per_s": 7.25, "transverse_sound_speed_km_per_s": 4.06, "mean_sound_speed_km_per_s": 4.52, "debye_temperature_K": 599, "minimum_lattice_thermal_conductivity_W_per_m_K": 1.7}, "structure": {"cell": {"a": 7.471, "c": 4.872}, "sites": [["Nd", "4e", 0.1604, 0.6604, 0.494], ["Be", "4e", 0.365, 0.865, 0.0359], ["Si", "2a", 0, 0, 0], ["O", "2c", 0, 0.5, 0.8312], ["O", "4e", 0.3592, 0.8592, 0.7128], ["O", "8f", 0.0766, 0.1641, 0.8103]], "relaxed_in": "r²SCAN", "starting_structure": "a measured one from the Crystallography Open Database"}, "ground_state": {"method": "r²SCAN", "program": "our DFT code", "energy_above_hull_meV_per_atom": 0, "magnetic_order_without_4f_moments": "none"}, "run_times": {"this_property": ["Our DFT code, r²SCAN relaxation in a fixed cell for the elastic constants, 5 runs (24 atoms, 72 k-points): from 12 s (2 steps) to 35 s (5 steps) on 16 vCPUs (AMD EPYC), summing to 2.1 min."]}}